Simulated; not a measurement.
{"formula": "Ca4AlSn3", "space_group": "Pmm2", "property": "optical response and colour of a metal", "method": {"name": "r²SCAN", "program": "dft", "known_error": "In our tests on 21 metals, its reflectance near 633 nm missed the measured one by 4 percentage points in the median, but by 19 to 28 in copper, TiN and AuAl₂, and in an earlier test by 38 in VN."}, "notes": ["The spectrum is that of independent particles, without local fields or spin–orbit coupling. The free electrons' damping isn't calculated, but taken as 0.1 eV. The transitions between bands are smeared by 0.1 eV, and their lifetimes, which would smooth peaks and dips, are left out.", "A reflectance is a flat surface's at normal incidence, and the colour is that of its mirror reflection in daylight. They and ε are means over polarisations. The film is free-standing and has that mean ε, and the sunlight is AM1.5G. The sphere is far smaller than the wavelength, and a value for a range is a mean over photon energy. The dip is the lowest clear local minimum from 390 to 750 nm, and its place is only rough.", "The lowest plasmon is taken as the first energy at which ε₁ rises through zero with an ε₂ under 2, or under 5 if that zero is sharp. The strongest peak of energy loss can lie far higher. Over 8 eV ε₁ often grazes zero, so the plasmon can be many eV wide, and another zero could have counted. Its energy hasn't been tested against measurement."], "values": {"unscreened_plasma_energy_of_free_electrons_eV": 2.35, "least_unscreened_plasma_energy_over_polarisations_eV": 0.93, "polarisation_of_plasmon_and_onset": "along b", "lowest_plasmon_eV": 12.04, "interband_onset_eV": null, "reflectance_percent": {"450 nm": 45, "550 nm": 46, "633 nm": 41, "650 nm": 41}, "permittivity_at_633_nm": {"ε1": 9.1, "ε2": 13}, "dip_in_reflectance": {"wavelength_nm": 400, "reflectance_percent": 43}, "interband_ε2": {"0.5 eV": 5.9, "0.75 eV": 6.1, "1 eV": 6.8, "1.25 eV": 12, "1.5 eV": 15, "2 eV": 13, "3 eV": 13, "5 eV": 6.1}, "colour_CIELAB": {"L*": 73, "a*": -5, "b*": -1, "C*": 5}, "sunlight_absorbed_by_an_opaque_piece_percent": 56, "daylight_through_a_10_nm_film_percent": 26, "width_of_hyperbolic_range_eV": 0.56, "absorption_of_a_small_sphere_in_water_um2_per_um3": {"400 to 700 nm": 13, "700 to 1350 nm": 5.2}, "mean_interband_ε2_from_800_to_2500_nm": 8.8}, "structure": {"cell": {"a": 4.39, "b": 4.761, "c": 11.439}, "sites": [["Ca", "1a", 0, 0, 0], ["Ca", "1b", 0, 0.5, 0.4942], ["Ca", "1c", 0.5, 0, 0.7245], ["Ca", "1d", 0.5, 0.5, 0.2276], ["Al", "1a", 0, 0, 0.2868], ["Sn", "1b", 0, 0.5, 0.7783], ["Sn", "1c", 0.5, 0, 0.4372], ["Sn", "1d", 0.5, 0.5, 0.944]], "relaxed_in": "r²SCAN", "starting_structure": "a guess, made by putting other elements into a known structure and scaling its cell"}, "ground_state": {"method": "r²SCAN", "program": "dft", "energy_above_hull_meV_per_atom": 23, "magnetic_order": "none"}, "notes_on_the_results": {"notes": ["The free electrons' plasma energy is 2.35 eV (1.9 along a, 3.5 along b and 0.9 along c). The plasmon is given for light polarised along b, where the crystal conducts best. That polarisation's ε₁ first rises through zero at 0.98 eV, but with an ε₂ of 4.4 that is too damped to count as a plasmon. With such a loss a zero counts only if its width is under a fifth of its energy, and this one's width is 0.33 eV. The lowest zero that is sharp, or has little loss, is the plasmon at 12.04 eV.", "Up to 8 eV, the mean ε₂ of the transitions between bands has local peaks of 16 at 1.6 eV and 19 at 2.4 eV. For light polarised along b, the ε₂ of the transitions between bands is already over 1 at 0.3 eV, the lowest energy that is looked at, so no onset is given. A clear window, in which it stays under 1 just above the plasmon, is looked for only where the plasmon lies under 5 eV.", "At 633 nm, by axis, ε is 4.3 + 19i along a, 8.6 + 7.7i along b and 14 + 12i along c. Depending on the polarisation, it reflects 50% along a, 33% along b and 41% along c, a contrast of 17 points.", "Between 0.5 and 5 eV, a small sphere of it in water absorbs with its most prominent peak at 0.88 eV, where its cross-section for each volume is 8.5 μm² per μm³ and ε is −3.4 + 4.2i for the polarisation that absorbs most. By 5 eV that cross-section has risen further, to 85. The sphere's plasmon needs ε₁ near −3.5 and a small ε₂.", "From 0.3 eV, the lowest energy that is looked at, to 0.86 eV the crystal is hyperbolic: ε₁ is negative for one polarisation and positive for another, and in both larger in size than ε₂. The loss matters least at 0.63 eV, where ε is 14 + 5.0i along a, −20 + 6.9i along b and 17 + 10i along c. Its upper end is set by the negative ε₁, and just beyond it ε is −3.9 + 4.2i along b."]}, "run_times": {"this_property": ["r²SCAN single point with independent-particle optics (8 atoms, 252 k-points, 126-point k-mesh for the optics, 128 bands, k·p interpolation between the k-points): 2.1 min on 4 vCPUs (Intel Xeon)."]}}